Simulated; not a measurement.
{"formula": "Rb2Na3TlI6", "space_group": "C2/m", "property": "electric field gradients and quadrupole couplings", "method": {"name": "r²SCAN+rVV10", "program": "dft", "known_error": "In our tests on 74 crystals, 83 quadrupole couplings of various elements lay typically 10% from the measured ones, and within 25% four times in five, though small ones can be far off."}, "notes": ["The gradients are for atoms at rest. Vzz is the tensor's principal value of largest size. A coupling is the size of eQVzz/h, for the isotope's tabulated quadrupole moment Q (Stone, IAEA, INDC(NDS)-0833, 2021). A site's number counts its element's sites in the structure's order.", "Spin–orbit coupling is left out, which can move the gradients at and beside Tl and I. In our tests it moved some heavy elements' by next to nothing, and Bi's in Bi₂Se₃ by over half.", "We haven't compared a gradient at Tl with measurement, so the known error doesn't cover it.", "The remaining notes are on the crystal's structure and ground state.", "Without spin–orbit coupling, the gap in r²SCAN+rVV10 of a halide of Tl or Pb is typically about 10% too narrow.", "With spin–orbit coupling a gap in r²SCAN+rVV10 is usually too narrow, so it needn't be nearer the real one than the gap without."], "caution": "Some of these results are doubtful; see the notes after them.", "values": {"sites": {"Rb": {"Vzz_1e21_V_per_m2": -1.92, "asymmetry": 0.15, "isotope": "87Rb", "quadrupole_coupling_size_MHz": 6.2, "highest_NQR_line_MHz": 3.11}, "Na1": {"Vzz_1e21_V_per_m2": -0.177, "asymmetry": 0.58, "isotope": "23Na", "quadrupole_coupling_size_MHz": 0.445, "highest_NQR_line_MHz": 0.234}, "Na2": {"Vzz_1e21_V_per_m2": 0.131, "asymmetry": 0.6, "isotope": "23Na", "quadrupole_coupling_size_MHz": 0.329, "highest_NQR_line_MHz": 0.174}, "Tl": {"Vzz_1e21_V_per_m2": -3.26, "asymmetry": 0.19}, "I1": {"Vzz_1e21_V_per_m2": -0.81, "asymmetry": 0.89, "Vzz_axis": "at 75° to its shortest bond (to Na)", "isotope": "127I", "quadrupole_coupling_size_MHz": 13.5, "highest_NQR_line_MHz": 3.64}, "I2": {"Vzz_1e21_V_per_m2": 5.2, "asymmetry": 0.08, "Vzz_axis": "along its bonds to Na and Tl", "isotope": "127I", "quadrupole_coupling_size_MHz": 86.5, "highest_NQR_line_MHz": 25.9}, "I3": {"Vzz_1e21_V_per_m2": -5.62, "asymmetry": 0.47, "Vzz_axis": "along its bonds to Na and Rb", "isotope": "127I", "quadrupole_coupling_size_MHz": 93.5, "highest_NQR_line_MHz": 27.0}}}, "structure": {"cell": {"a": 21.114, "b": 4.74, "c": 9.73, "beta": 105.45}, "sites": [["Rb", "4i", 0.3346, 0, 0.1705], ["Na", "2a", 0, 0, 0], ["Na", "4i", 0.3331, 0, 0.6669], ["Tl", "2c", 0, 0, 0.5], ["I", "4i", 0.1586, 0, 0.102], ["I", "4i", 0.1719, 0, 0.5598], ["I", "4i", 0.4914, 0, 0.7615]], "relaxed_in": "r²SCAN+rVV10", "starting_structure": "a calculated one from the Alexandria database"}, "ground_state": {"method": "r²SCAN+rVV10", "program": "dft", "energy_above_hull_meV_per_atom": 19, "magnetic_order": "none"}, "notes_on_the_results": {"notes": ["By Löwdin's projections, I1's p orbital along the axis of Vzz holds 1.91 electrons, and the two across it 1.91 each on average; I2's p orbital along the axis of Vzz holds 1.83 electrons, and the two across it 1.91 each on average; I3's p orbital along the axis of Vzz holds 1.90 electrons, and the two across it 1.83 each on average. These counts move charge from anions to cations, so they compare only between sites with like neighbours, and to about 0.03 electron. In our tests an imbalance of under 0.2 electron followed the gradient poorly.", "Where the asymmetry is near 1, Vzz's sign and axis say little."]}, "run_times": {"this_property": ["r²SCAN+rVV10 single point with electric field gradients (12 atoms, 96 k-points): 15 s on 16 vCPUs (Intel Xeon).", "r²SCAN+rVV10 single point (12 atoms, 96 k-points): 27 s on 16 vCPUs (Intel Xeon).", "Together these used 11 vCPU-minutes."]}}